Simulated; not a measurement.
{"formula": "YScInAl", "space_group": "P4mm", "property": "plasma frequency and Fermi velocity", "method": {"name": "r²SCAN", "program": "The DFT code and BoltzTraP2 26.3.1", "known_error": "In our tests on 28 metals, its plasma frequencies missed the measured ones by 13% in the median and were mostly too high, most of all in the magnets Fe and FeSn, at 1.7 and 2.6 times the measured."}, "notes": ["BoltzTraP2 interpolated the bands from 1330 irreducible k-points. The sums over the Fermi surface are at 300 K, without spin–orbit coupling. The plasma frequency is Drude's, unscreened. All electrons are taken to have one mean free path λ, which isn't calculated. Correlations that make electrons heavier are left out."], "structure": {"cell": {"a": 3.56, "c": 7.205}, "sites": [["Y", "1a", 0, 0, 0], ["Sc", "1a", 0, 0, 0.4785], ["In", "1b", 0.5, 0.5, 0.7169], ["Al", "1b", 0.5, 0.5, 0.2601]], "relaxed_in": "r²SCAN", "starting_structure": "a calculated one from the Alexandria database"}, "values": {"plasma_frequency_eV": 3.25, "rms_fermi_velocity_1e5_m_per_s": 4.39, "resistivity_times_mean_free_path_1e-16_ohm_m2": 24.1, "lowest_plasma_frequency_eV": 3.06, "highest_plasma_frequency_eV": 3.35, "resistivity_times_mean_free_path_along_best_axis_1e-16_ohm_m2": 23.0, "resistivity_times_mean_free_path_along_worst_axis_1e-16_ohm_m2": 26.8}, "ground_state": {"method": "r²SCAN", "program": "dft", "energy_above_hull_meV_per_atom": 70, "magnetic_order": "none"}, "notes_on_the_results": {"notes": ["The plasma frequency is 3.35 eV in the ab plane and 3.06 along c, with a root mean square of 3.25. On their own k-mesh, these sums have 0.48 states per eV and atom at the Fermi level.", "The resistivity times λ is 23.0 × 10⁻¹⁶ Ω m² in the ab plane and 26.8 along c, with a harmonic mean of 24.1."]}, "run_times": {"this_property": ["r²SCAN single point with band energies, 6 runs (4 atoms, 486 k-points): from 11 s (bands at 90 k-points) to 24 s (bands at 320 k-points) on 4 vCPUs (AMD EPYC), summing to 1.7 min.", "r²SCAN single point with band energies (4 atoms, 486 k-points, bands at 1,330 k-points): 12 s on 16 vCPUs (AMD EPYC).", "BoltzTraP2, band interpolation and Boltzmann transport, 4 runs (4 atoms, 4 bands): from 6 s (90 irreducible k-points) to 17 s (1,330 irreducible k-points) on 4 vCPUs, summing to 38 s.", "Together these used 13 vCPU-minutes."]}}